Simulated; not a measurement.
{"formula": "Ca12MgZn6", "space_group": "Im-3", "property": "optical response and colour of a metal", "method": {"name": "r²SCAN", "program": "dft", "known_error": "In our tests on 21 metals, its reflectance near 633 nm missed the measured one by 4 percentage points in the median, but by 19 to 28 in copper, TiN and AuAl₂, and in an earlier test by 38 in VN."}, "notes": ["The spectrum is that of independent particles, without local fields or spin–orbit coupling. The free electrons' damping isn't calculated, but taken as 0.1 eV. The transitions between bands are smeared by 0.1 eV, and their lifetimes, which would smooth peaks and dips, are left out.", "A reflectance is a flat surface's at normal incidence, and the colour is that of its mirror reflection in daylight. They and ε are means over polarisations. The film is free-standing and has that mean ε, and the sunlight is AM1.5G. The sphere is far smaller than the wavelength, and a value for a range is a mean over photon energy.", "The lowest plasmon is taken as the first energy at which ε₁ rises through zero with an ε₂ under 2, or under 5 if that zero is sharp. The strongest peak of energy loss can lie far higher. Over 8 eV ε₁ often grazes zero, so the plasmon can be many eV wide, and another zero could have counted. Its energy hasn't been tested against measurement."], "values": {"unscreened_plasma_energy_of_free_electrons_eV": 2.23, "lowest_plasmon_eV": 9.73, "interband_onset_eV": null, "reflectance_percent": {"450 nm": 65, "550 nm": 73, "633 nm": 77, "650 nm": 78}, "permittivity_at_633_nm": {"ε1": -10, "ε2": 5.7}, "interband_ε2": {"0.5 eV": 87, "0.75 eV": 45, "1 eV": 31, "1.25 eV": 22, "1.5 eV": 15, "2 eV": 5.6, "3 eV": 2.5, "5 eV": 3.1}, "plasmonic_quality_−ε1/ε2_at_633_nm": 1.8, "colour_CIELAB": {"L*": 89, "a*": -2, "b*": 6, "C*": 7}, "sunlight_absorbed_by_an_opaque_piece_percent": 25, "daylight_through_a_10_nm_film_percent": 52, "absorption_of_a_small_sphere_in_water_um2_per_um3": {"400 to 700 nm": 57, "700 to 1350 nm": 4.1}, "mean_interband_ε2_from_800_to_2500_nm": 35}, "structure": {"cell": {"a": 10.601}, "sites": [["Ca", "24g", 0, 0.1856, 0.2961], ["Mg", "2a", 0, 0, 0], ["Zn", "12e", 0.1185, 0, 0.5]], "relaxed_in": "r²SCAN", "starting_structure": "a calculated one from the Alexandria database"}, "ground_state": {"method": "r²SCAN", "program": "dft", "energy_above_hull_meV_per_atom": 25, "magnetic_order": "none"}, "notes_on_the_results": {"notes": ["With the transitions between bands, the lowest plasmon lies at 9.73 eV, where the mean ε₁ rises through zero and ε₂, with the free electrons' part, is 0.39.", "Up to 8 eV, the mean ε₂ of the transitions between bands has a local peak of 3.7 at 5.5 eV. It is already over 1 at 0.3 eV, the lowest energy that is looked at, so no onset is given. A clear window, in which it stays under 1 just above the plasmon, is looked for only where the plasmon lies under 5 eV.", "Between 0.5 and 5 eV, a small sphere of it in water absorbs with its most prominent peak at 3.05 eV, where its cross-section for each volume is 128 μm² per μm³ and ε is −3.0 + 2.4i. The sphere's plasmon needs ε₁ near −3.5 and a small ε₂."]}, "run_times": {"this_property": ["r²SCAN single point with independent-particle optics (19 atoms, 5×5×5 k-mesh, 321 bands, k·p interpolation between the k-points): 2.5 min on 4 vCPUs (AMD EPYC)."]}}